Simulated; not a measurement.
{"formula": "K2Mg3H8", "space_group": "C2/m", "property": "Bader charges", "method": {"name": "r²SCAN, with Bader's analysis of the density", "program": "our DFT code", "known_error": "In our tests on over 100 crystals, our DFT code's and VASP's mean charges of an element differed by 0.01 e in the median, and by about 0.3 e at most, in perchlorates, where our DFT code's match a calculation with all the electrons."}, "notes": ["A Bader charge is not an oxidation state: in a salt it's usually smaller, and in an alloy it also counts how the atoms share the space.", "Our own script averages the atoms' charges, and gives any maximum of the density on a bond between two like atoms of a non-metal or metalloid to those atoms.", "The remaining notes are on the crystal's structure and ground state.", "The gap in r²SCAN is typically 20 to 30% too narrow, by our tests."], "values": {"mean_charges_e": {"K": 0.82, "Mg": 1.67, "H": -0.83}, "mean_basin_volumes_Å3": {"K": 22.7, "Mg": 6.0, "H": 15.5}}, "structure": {"cell": {"a": 12.37, "b": 6.227, "c": 5.202, "beta": 110.1}, "sites": [["K", "4i", 0.2804, 0, 0.8356], ["Mg", "2a", 0, 0, 0], ["Mg", "4h", 0, 0.2593, 0.5], ["H", "4i", 0.0876, 0, 0.4069], ["H", "4i", 0.3996, 0, 0.5153], ["H", "8j", 0.0871, 0.2112, 0.8808]], "relaxed_in": "r²SCAN", "starting_structure": "a calculated one from the Alexandria database"}, "ground_state": {"method": "r²SCAN", "program": "our DFT code", "energy_above_hull_meV_per_atom": 34, "magnetic_order": "none"}, "run_times": {"this_property": ["Our DFT code, r²SCAN single point with Bader charges (13 atoms, 192 k-points): 16 s on 4 vCPUs (Intel Xeon)."]}}